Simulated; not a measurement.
{"formula": "Ag2HgSnS4", "space_group": "I-42m", "property": "piezoelectric response", "method": {"name": "r²SCAN+rVV10, from the Berry phases and stresses of strained cells, the Born charges and the vibrations at Γ, at 0 K, with the response to a field in r²SCAN", "program": "dft", "known_error": "In our tests of r²SCAN on three crystals like wurtzite, d₃₃ was 2 to 20% from the measured one, and a soft crystal's coefficients, or those whose electrons' and atoms' parts largely cancel, can be much further off."}, "notes": ["The coefficients are the independent ones of one domain, in Voigt's notation, with x along a and y in the plane of a and b. e is for a held strain, and d for a free crystal.", "The values leave out spin–orbit coupling.", "The remaining notes are on the crystal's structure and ground state.", "The ground state's two gaps alone don't show whether spin–orbit coupling has inverted the bands.", "r²SCAN+rVV10 puts Cu's and Ag's filled d levels too high, so such a compound's gap is typically 0.6 to 1.1 eV too narrow, and can close."], "caution": "Some of these results are doubtful; see the notes after them.", "structure": {"cell": {"a": 5.721, "c": 11.885}, "sites": [["Ag", "4d", 0, 0.5, 0.25], ["Hg", "2a", 0, 0, 0], ["Sn", "2b", 0, 0, 0.5], ["S", "8i", 0.2385, 0.2385, 0.3772]], "relaxed_in": "r²SCAN+rVV10", "starting_structure": "a calculated one from the Alexandria database"}, "values": {"largest_longitudinal_e_C_per_m2": null, "largest_longitudinal_d_pC_per_N": null, "largest_shear_d_pC_per_N": null, "size_of_hydrostatic_d_pC_per_N": null, "largest_longitudinal_g_mV_m_per_N": null, "largest_thickness_coupling_k2_percent": null, "largest_shear_thickness_coupling_k2_percent": null, "largest_clamped_film_e31f_C_per_m2": null, "largest_harvesting_figure_GPa": null, "e_C_per_m2": null, "d_pC_per_N": null}, "ground_state": {"method": "r²SCAN+rVV10", "program": "dft", "energy_above_hull_meV_per_atom": 21, "magnetic_order": "none"}, "notes_on_the_results": {"notes": ["The numbers that follow are only as calculated, and are too unsure to count as results. In r²SCAN+rVV10 the least direct gap is only 0.27 eV, which is too small for us to rely on the response to a field.", "Piezoelectric stress coefficients, with x along a and y in the plane of a and b: e₁₄ = −0.42 and e₃₆ = −0.34 C/m². Strain coefficients, for a free crystal, as calculated but too unsure to count: d₁₄ = −25.7 and d₃₆ = −15.9 pC/N.", "Elastic constants, with the atoms free and no field: C₁₁ = 69.1, C₁₂ = 57.0, C₁₃ = 56.1, C₃₃ = 74.4, C₄₄ = 16.5 and C₆₆ = 21.3 GPa.", "The longitudinal e is largest in size along (x, y, z) = (0.58, 0.58, 0.58), at −0.46 C/m². Of that, +0.76 comes from the electrons with the atoms held, and −1.22 from the atoms' shifts.", "A plate's most nearly longitudinal thickness vibration has a coupling k² of up to 1.8%, with the plate's normal along (x, y, z) = (0.56, 0.56, 0.61). Along it, the static permittivity with the cell held is 14.8, and the stiffness against stretching is 85 GPa. A shear thickness vibration's k² is up to 6.8%, with the normal along the lattice's [110].", "In a film that its substrate holds in the plane, the transverse coefficient e₃₁,f, which is the charge on its faces for a stretch in the plane, is up to 0.53 C/m² in size, with the film's normal along (x, y, z) = (0.58, 0.58, 0.57). The harvesting figure e₃₁,f²/ε is up to 2.1 GPa, with the normal along (x, y, z) = (0.57, 0.57, 0.59), where the film's relative permittivity is 15.3.", "In size, the largest longitudinal d is 12.9 pC/N, along (x, y, z) = (0.58, 0.58, 0.58). The largest voltage coefficient g of a plate with electrodes on its faces, which is d over the free crystal's permittivity, both along its normal, is 92.0 mV m/N, along (x, y, z) = (0.55, 0.55, 0.63). The largest shear coefficient of any cut is 25.7 pC/N in size, with the field along a, and the shear in the plane normal to the field. The crystal isn't polar, so an equal pressure on all sides gives no polarisation."]}, "run_times": {"this_property": ["r²SCAN+rVV10 finite-difference Γ-point phonons with their ground state, 2 runs (8 atoms): 2.5 min (200 k-points) and 7.0 min (864 k-points) on 16 vCPUs (Intel Xeon).", "r²SCAN DFPT permittivity and Born charges with their ground state, 2 runs (8 atoms): 33 min (200 k-points, 4,992-point k-mesh for the field's response in a reduced basis) and 2.6 h (864 k-points, 10,672-point k-mesh for the field's response in a reduced basis) on 32 vCPUs (Intel Xeon).", "r²SCAN+rVV10 single point with Berry-phase polarisation (8 atoms, 8×8×8 k-mesh): 44 s on 4 vCPUs (AMD EPYC).", "r²SCAN+rVV10 single point with Berry-phase polarisation, 4 runs (8 atoms, 8×8×8 k-mesh): 39 to 57 s each on 16 vCPUs, summing to 3.2 min.", "Together these used 104 vCPU-hours."]}}